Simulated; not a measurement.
{"formula": "MgTi2Rh5B2", "space_group": "P4/mbm", "property": "Bader charges", "method": {"name": "r²SCAN, with Bader's analysis of the density", "program": "our DFT code", "known_error": "In our tests on over 100 crystals, our DFT code's and VASP's mean charges of an element differed by 0.01 e in the median, and by about 0.3 e at most, in perchlorates, where our DFT code's match a calculation with all the electrons."}, "notes": ["Sites are numbered by element in the order of the structure's list, and are given only where an element's atoms differ by 0.05 e or more.", "A Bader charge is not an oxidation state: in a salt it's usually smaller, and in an alloy it also counts how the atoms share the space.", "Our own script averages the atoms' charges, and gives any maximum of the density on a bond between two like atoms of a non-metal or metalloid to those atoms.", "Electrons between the atoms, as in an electride, count as an atom's unless the density has a maximum there."], "caution": "The crystal's structure or ground state is in some doubt; see the notes after the results.", "values": {"mean_charges_e": {"Mg": 1.58, "Ti": 1.54, "Rh": -0.92, "B": -0.03}, "charges_of_unlike_sites_e": {"Rh1": -0.61, "Rh2": -1.0}, "mean_basin_volumes_Å3": {"Mg": 4.8, "Ti": 9.9, "Rh": 17.8, "B": 6.9}}, "structure": {"cell": {"a": 9.22, "c": 2.997}, "sites": [["Mg", "2a", 0, 0, 0], ["Ti", "4g", 0.1759, 0.6759, 0], ["Rh", "2c", 0, 0.5, 0.5], ["Rh", "8j", 0.0718, 0.2189, 0.5], ["B", "4g", 0.3744, 0.8744, 0]], "relaxed_in": "r²SCAN", "starting_structure": "a calculated one from the Alexandria database"}, "ground_state": {"method": "r²SCAN", "program": "our DFT code", "energy_above_hull_meV_per_atom": 47, "magnetic_order": "antiferromagnetic", "kind_of_order_is_decided_in_this_method": false}, "notes_on_the_results": {"notes": ["The remaining notes are on the crystal's structure and ground state.", "The magnetic order is undecided, since the lowest states are too close to rank with confidence. DFT often gives a metal weak moments that the real one lacks, so this one's may not be real."]}, "run_times": {"this_property": ["Our DFT code, r²SCAN single point with Bader charges (40 atoms, 176 k-points, spin-polarised): 2.6 min on 16 vCPUs (Intel Xeon)."]}}